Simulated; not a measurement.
{"material": "amorphous SiO₂/largely crystalline HfO₂ with an oxide layer of 50% Sm and 50% V", "family": "dipole layers between amorphous silica and largely crystalline hafnia", "design": {"dopant": "Sm", "codopant": "V", "share": 50}, "added_cations_1e14_per_cm2": {"Sm": 3.63, "V": 3.63}, "method": "Learned potentials made this structure. NEP89 quenched the two films, and PET-MAD relaxed them, and then, with every mass set to 25 u, melted the middle of the stack at 5000 K, held it at 3200 K for 4.5 ps, cooled it to 1400 K in 9 ps and then to 100 K, and relaxed it. r²SCAN in our DFT code at 500 eV (PAW, Γ point, dipole correction) then relaxed it for up to 12 steps, towards 0.12 eV/Å. Atoms tagged 0 stayed where the potentials put them, and those tagged 2 moved as one body. The undoped stacks' and crystalline oxides' values were calculated beforehand in our DFT code, with the same PAW files. A threshold shift is the vacuum step of a blank, which is the same stack with a layer of HfO₂, less this stack's. The learned potential is poor for open 4f shells, so it melted Y in place of Sm, and only the DFT relaxation tells the two apart. There Sm is trivalent, with its 4f electrons held in the core, so their levels are left out of the gap.", "check_against_measurements": "This method missed its check: for six elements, differences between mean shifts were 0.32 V off, where 0.25 was allowed and predicting no change gives 0.44. That supports a large change's direction, and not its size. The other quantities are unchecked. No measured shift was compared for Sm. No measured shift was compared for V.", "limits": "There is no silicon channel, gate metal or fixed charge, and the layer was put at the interface by hand. The potentials have no explicit long-range electrostatics. PET-MAD's energies favour large dipoles more than r²SCAN's do, so it probably exaggerates differences between layers. The slab's free faces can set its gap. The melt's height is fixed by an assumed volume for each oxide, which the added thickness mostly repeats.", "note": "This is one small glass. Its step scatters from glass to glass by 0.6 to 1.2 V, depending on the layer, so only the mean of many is a prediction. A state's shares are as our DFT code divides it among the atoms, and another division would give other shares.", "caution": "Some of these results are doubtful; see the notes after them.", "zero_of_the_shifts": "The blank only adds HfO₂ to HfO₂, which should shift nothing, yet its vacuum step lies 0.26 ± 0.05 V from that of the stack with no layer, for an unknown cause. So the zero of these shifts is unsure by about that much, and those from the blank were mostly more negative than the measured ones. This layer's mean shift is negative from the blank and positive from the stack with no layer, so the calculation doesn't show which way it moves a threshold.", "threshold_shift_of_all_cells_V": {"mean": -0.241, "standard_error": 0.066, "cells": 127, "mean_from_the_stack_with_no_layer": 0.026}, "r2SCAN": {"vacuum_step_hafnia_less_silica_eV": 0.695, "slab_gap_eV": 1.174, "highest_filled_state_shares": {"O": 0.95, "Si": 0.0, "Hf": 0.05, "V": 0.0, "Sm": 0.0}, "lowest_empty_state_shares": {"O": 0.29, "Si": 0.0, "Hf": 0.01, "V": 0.68, "Sm": 0.01}, "threshold_shift_V": -2.287, "largest_force_left_eV_per_angstrom": 0.053, "dopants": {"Sm": {"effective_coordination_number": 5.42, "oxygen_bond_angstrom": 2.315, "share_of_its_oxygens_on_Si": 0.38, "share_of_its_oxygens_on_Hf": 0.57}, "V": {"effective_coordination_number": 3.83, "oxygen_bond_angstrom": 1.717, "share_of_its_oxygens_on_Si": 0.06, "share_of_its_oxygens_on_Hf": 0.76}}, "Si_O_Si_bridges": 43, "oxygens_on_one_Si": 10, "O_O_bonds": 0}, "structure_from_the_learned_potentials": {"cell_angstrom": [10.5, 10.5, 30.0], "elements": "O O O Si O Si O Si O O O Si Si O Si O Si O O Si O O O Si Si O O O Si Si O Si O Si O Si O Si O Si O O Si O Si O O O O Si O O O O O O O O O O Si O Si O Si O O O O O Si O O O O O Hf O Hf Hf Hf Hf O O O O Hf O O Hf O O Hf O O Hf O O Hf O O O Hf O O O O Hf O Hf Hf O O O Hf O Hf O Hf O Hf O O Hf O O O O O O O O O O Hf Hf O Hf O Hf O O Hf O O O O O O V O O Sm O V V O Sm O V Sm Sm O O O O O O", "tags": "000101100101110000010110110111000110101010011011010010101100001101010001111121112211212122222212221121112121221222111212111222212112112122122112111111111111111111111111", "positions_angstrom": [[5.747, 2.725, 7.824], [1.735, 3.892, 5.855], [0.318, 4.396, 8.002], [6.376, 2.98, 9.269], [6.294, 5.914, 7.684], [7.794, 3.291, 12.996], [1.837, 4.021, 10.22], [0.259, 4.372, 6.374], [9.318, 0.576, 5.594], [8.194, 4.817, 12.57], [5.131, 6.697, 5.588], [9.628, 8.368, 11.387], [0.685, 4.892, 9.499], [2.402, 1.478, 10.915], [8.843, 1.992, 6.254], [10.344, 5.91, 5.971], [7.461, 5.685, 8.786], [9.013, 8.357, 6.234], [1.593, 8.544, 7.958], [6.807, 9.098, 11.259], [6.5, 4.325, 5.633], [5.641, 8.969, 10.1], [0.459, 8.753, 10.455], [5.953, 2.95, 6.235], [1.564, 7.996, 9.478], [6.487, 8.43, 12.67], [3.918, 0.04, 8.82], [9.832, 4.732, 10.394], [8.782, 5.591, 11.263], [4.276, 8.964, 9.208], [9.634, 3.344, 5.764], [9.035, 6.769, 6.436], [1.346, 0.962, 8.626], [2.261, 2.975, 11.398], [0.321, 0.69, 14.194], [6.416, 5.857, 6.055], [7.556, 6.182, 10.338], [2.049, 9.017, 6.475], [7.159, 1.62, 9.622], [10.226, 0.905, 8.657], [5.26, 5.471, 12.394], [4.352, 7.884, 7.927], [3.193, 3.701, 6.583], [1.2, 6.433, 9.48], [5.081, 3.955, 11.994], [0.735, 9.336, 5.618], [3.015, 8.389, 10.098], [0.444, 2.752, 18.72], [9.304, 1.963, 7.823], [8.11, 1.21, 10.832], [8.743, 6.346, 8.008], [9.842, 10.011, 7.93], [3.545, 3.492, 12.253], [4.4, 3.028, 5.67], [8.263, 8.682, 10.584], [3.531, 5.275, 7.064], [5.385, 3.474, 10.442], [2.394, 6.919, 16.553], [7.236, 1.981, 5.919], [2.794, 10.474, 6.582], [9.833, 9.723, 6.33], [7.792, 6.409, 5.48], [3.189, 0.31, 19.125], [8.511, 2.361, 11.881], [3.943, 6.858, 6.69], [9.645, 0.857, 10.221], [7.516, 4.09, 9.103], [9.627, 6.828, 11.853], [2.828, 7.73, 5.877], [3.059, 2.506, 7.706], [2.815, 0.906, 7.935], [7.219, 0.15, 11.648], [2.769, 9.821, 17.915], [7.856, 9.798, 18.752], [10.042, 7.188, 15.965], [9.069, 7.974, 20.836], [0.502, 5.572, 24.09], [7.084, 5.585, 15.534], [5.951, 9.058, 19.018], [3.514, 8.46, 16.725], [2.253, 8.237, 22.985], [7.501, 5.573, 24.09], [1.214, 5.529, 18.916], [3.158, 1.826, 18.431], [7.502, 6.825, 22.506], [4.868, 8.126, 15.087], [9.251, 8.236, 22.988], [5.74, 5.523, 20.782], [7.5, 4.101, 22.702], [5.748, 2.986, 22.992], [0.5, 9.352, 22.702], [9.25, 4.425, 24.517], [7.503, 0.321, 24.096], [7.499, 1.575, 22.514], [2.471, 4.086, 16.977], [0.501, 0.32, 24.096], [5.756, 9.674, 24.517], [2.251, 4.423, 24.519], [0.528, 2.759, 14.368], [9.404, 5.47, 20.31], [7.504, 9.354, 22.698], [3.809, 4.916, 19.605], [8.227, 6.581, 16.705], [4.434, 7.691, 18.521], [5.746, 1.617, 24.468], [5.863, 7.998, 20.773], [2.249, 6.865, 24.457], [0.467, 6.825, 20.244], [5.751, 6.868, 24.459], [4.0, 5.573, 24.088], [0.61, 1.635, 20.48], [3.998, 4.1, 22.699], [9.249, 9.672, 24.52], [9.253, 1.615, 24.468], [0.929, 5.632, 16.698], [9.892, 10.484, 20.214], [7.519, 6.315, 20.399], [2.248, 1.613, 24.47], [6.167, 9.665, 15.296], [5.748, 4.427, 24.514], [9.192, 3.794, 19.049], [7.424, 7.208, 18.55], [1.662, 9.33, 15.504], [2.249, 2.983, 22.994], [0.501, 6.824, 22.504], [4.001, 6.826, 22.504], [2.254, 9.671, 24.515], [8.24, 0.266, 15.557], [9.254, 6.866, 24.462], [4.702, 10.438, 19.597], [5.646, 9.578, 17.096], [0.501, 1.573, 22.512], [7.301, 4.488, 19.27], [6.138, 1.752, 15.711], [9.249, 2.985, 22.993], [2.315, 3.723, 18.942], [3.998, 1.574, 22.512], [5.754, 8.237, 22.985], [8.556, 2.854, 14.403], [4.003, 0.32, 24.095], [4.006, 9.353, 22.701], [2.043, 3.022, 20.853], [4.12, 6.768, 20.347], [0.501, 4.1, 22.702], [0.974, 2.848, 12.467], [0.52, 4.531, 15.097], [2.276, 7.557, 20.76], [7.636, 8.279, 15.36], [8.364, 2.489, 17.295], [9.235, 9.168, 19.52], [2.619, 10.219, 13.129], [10.449, 8.21, 18.749], [9.857, 9.154, 14.947], [5.242, 3.423, 18.02], [2.384, 0.165, 14.706], [5.553, 4.006, 19.582], [2.066, 0.268, 20.257], [3.978, 2.419, 16.501], [6.189, 3.111, 12.949], [7.808, 1.904, 15.851], [0.9, 0.377, 11.962], [6.114, 6.678, 13.944], [9.873, 9.248, 12.706], [9.368, 2.783, 20.79], [2.255, 2.039, 15.071], [3.986, 0.169, 15.409], [9.476, 5.153, 17.484], [5.583, 2.82, 20.689]]}, "structure_after_r2SCAN": {"cell_angstrom": [10.5, 10.5, 30.0], "elements": "O O O Si O Si O Si O O O Si Si O Si O Si O O Si O O O Si Si O O O Si Si O Si O Si O Si O Si O Si O O Si O Si O O O O Si O O O O O O O O O O Si O Si O Si O O O O O Si O O O O O Hf O Hf Hf Hf Hf O O O O Hf O O Hf O O Hf O O Hf O O Hf O O O Hf O O O O Hf O Hf Hf O O O Hf O Hf O Hf O Hf O O Hf O O O O O O O O O O Hf Hf O Hf O Hf O O Hf O O O O O O V O O Sm O V V O Sm O V Sm Sm O O O O O O", "tags": "000101100101110000010110110111000110101010011011010010101100001101010001111121112211212122222212221121112121221222111212111222212112112122122112111111111111111111111111", "positions_angstrom": [[5.747, 2.725, 7.824], [1.735, 3.892, 5.855], [0.318, 4.396, 8.002], [6.375, 2.98, 9.27], [6.294, 5.914, 7.684], [7.82, 3.354, 12.98], [1.911, 4.121, 10.172], [0.259, 4.372, 6.374], [9.318, 0.576, 5.594], [8.238, 4.862, 12.544], [5.131, 6.697, 5.588], [9.64, 8.419, 11.324], [0.699, 4.924, 9.486], [2.537, 1.605, 10.803], [8.843, 1.992, 6.254], [10.344, 5.91, 5.971], [7.461, 5.685, 8.786], [9.013, 8.357, 6.234], [1.593, 8.544, 7.958], [6.865, 9.103, 11.169], [6.5, 4.325, 5.633], [5.686, 8.995, 10.024], [0.491, 8.793, 10.417], [5.953, 2.95, 6.235], [1.586, 8.01, 9.475], [6.595, 8.378, 12.54], [3.918, 0.04, 8.82], [9.856, 4.753, 10.384], [8.811, 5.636, 11.242], [4.294, 8.971, 9.197], [9.634, 3.344, 5.764], [9.035, 6.769, 6.436], [1.346, 0.962, 8.626], [2.336, 3.069, 11.345], [0.377, 0.791, 14.079], [6.416, 5.857, 6.055], [7.57, 6.202, 10.32], [2.049, 9.017, 6.475], [7.158, 1.624, 9.608], [10.226, 0.905, 8.657], [5.282, 5.544, 12.279], [4.352, 7.884, 7.927], [3.193, 3.701, 6.583], [1.182, 6.467, 9.44], [5.109, 4.016, 11.966], [0.735, 9.336, 5.618], [3.042, 8.384, 10.091], [0.442, 2.856, 18.666], [9.304, 1.963, 7.823], [8.113, 1.236, 10.823], [8.743, 6.346, 8.008], [9.842, 10.011, 7.93], [3.577, 3.573, 12.262], [4.4, 3.028, 5.67], [8.312, 8.722, 10.452], [3.531, 5.275, 7.064], [5.38, 3.477, 10.426], [2.376, 7.056, 16.505], [7.236, 1.981, 5.919], [2.794, 10.474, 6.582], [9.833, 9.723, 6.33], [7.792, 6.409, 5.48], [3.213, 0.484, 19.072], [8.5, 2.396, 11.86], [3.943, 6.858, 6.69], [9.636, 0.888, 10.196], [7.516, 4.09, 9.103], [9.659, 6.883, 11.793], [2.828, 7.73, 5.877], [3.059, 2.506, 7.706], [2.815, 0.906, 7.935], [7.251, 0.146, 11.614], [2.842, 10.058, 17.792], [7.836, 9.964, 18.699], [10.052, 7.241, 15.891], [9.057, 8.1, 20.767], [0.48, 5.672, 24.027], [7.115, 5.647, 15.551], [5.948, 9.213, 19.022], [3.533, 8.57, 16.724], [2.231, 8.337, 22.923], [7.479, 5.673, 24.027], [1.184, 5.651, 18.86], [3.229, 2.02, 18.437], [7.48, 6.925, 22.444], [4.853, 8.325, 15.079], [9.229, 8.336, 22.926], [5.727, 5.637, 20.723], [7.477, 4.201, 22.64], [5.726, 3.085, 22.93], [0.478, 9.451, 22.64], [9.228, 4.525, 24.455], [7.48, 0.42, 24.033], [7.477, 1.674, 22.452], [2.443, 4.21, 16.928], [0.479, 0.42, 24.034], [5.734, 9.773, 24.455], [2.229, 4.523, 24.457], [0.56, 2.861, 14.271], [9.414, 5.601, 20.274], [7.482, 9.454, 22.636], [3.801, 5.057, 19.53], [8.241, 6.692, 16.693], [4.44, 7.836, 18.479], [5.724, 1.717, 24.406], [5.842, 8.108, 20.723], [2.227, 6.965, 24.395], [0.454, 6.97, 20.186], [5.729, 6.968, 24.397], [3.978, 5.673, 24.026], [0.587, 1.735, 20.427], [3.976, 4.2, 22.637], [9.227, 9.772, 24.458], [9.23, 1.715, 24.406], [0.928, 5.73, 16.644], [9.888, 10.563, 20.158], [7.521, 6.432, 20.37], [2.226, 1.713, 24.408], [6.18, 9.849, 15.343], [5.726, 4.527, 24.452], [9.211, 3.932, 19.039], [7.45, 7.355, 18.523], [1.759, 9.485, 15.45], [2.227, 3.082, 22.932], [0.479, 6.924, 22.442], [3.979, 6.925, 22.442], [2.231, 9.771, 24.453], [8.317, 0.384, 15.596], [9.231, 6.966, 24.399], [4.701, 10.583, 19.589], [5.624, 9.753, 17.104], [0.479, 1.673, 22.45], [7.324, 4.621, 19.256], [6.212, 1.806, 15.654], [9.227, 3.085, 22.931], [2.288, 3.862, 18.92], [3.976, 1.674, 22.45], [5.732, 8.337, 22.923], [8.598, 2.929, 14.369], [3.981, 0.42, 24.033], [3.984, 9.453, 22.639], [2.014, 3.135, 20.791], [4.106, 6.884, 20.311], [0.479, 4.2, 22.64], [1.026, 2.936, 12.365], [0.571, 4.616, 15.007], [2.263, 7.676, 20.684], [7.611, 8.394, 15.375], [8.381, 2.611, 17.294], [9.208, 9.275, 19.438], [2.724, 10.3, 13.06], [10.421, 8.32, 18.651], [9.888, 9.242, 14.917], [5.322, 3.678, 17.911], [2.48, 0.298, 14.63], [5.562, 4.158, 19.525], [2.042, 0.386, 20.146], [4.032, 2.596, 16.441], [6.211, 3.192, 12.94], [7.869, 2.012, 15.852], [0.975, 0.443, 11.874], [6.062, 6.763, 13.976], [9.841, 9.323, 12.619], [9.348, 2.881, 20.731], [2.28, 2.146, 14.962], [4.092, 0.348, 15.267], [9.489, 5.262, 17.43], [5.558, 2.926, 20.573]]}, "notes_on_the_results": {"known_limit": "Where our DFT code holds a lanthanide's 4f shell in the core, it uses pslibrary's PAW files with an added f projector. That projector was set by agreement with VASP, so a repeat in VASP isn't wholly independent. "}, "run_times": ["melt and quench of 2 cells with the learned potential PET-MAD, 64 runs (168 atoms): 2,203 to 5,305 s each on 4 vCPUs (AMD EPYC, Intel Xeon).", "r²SCAN relaxation in our DFT code, 128 runs (168 atoms): 153 to 782 s each on 16 vCPUs (AMD EPYC, Intel Xeon).", "HSE06 single point in our DFT code, 4 runs (168 atoms): 536 to 917 s each on 16 vCPUs (AMD EPYC)."]}